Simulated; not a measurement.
{"formula": "LiScNiPb", "space_group": "F-43m", "property": "relaxed structure and formation energy", "method": {"name": "r²SCAN", "program": "dft", "known_error": "On alloys and other crystals with few anions or none in our tests, it missed measured formation enthalpies by 0.05 eV per atom and volumes by 1.5% on average. Its competing phases and elements may have used any of our builds. Put on one zero, their energies agreed within 0.13 meV per atom in nine of ten, but about one magnetic run in fifty ended in another state."}, "notes": ["A learned potential took the relaxation's first steps, and DFT finished it. No distortion of lower symmetry was looked for, except any that an order of spins or orbitals brings, so the crystal may be unstable against one.", "The values with spin–orbit coupling rest on a further run, with no atom moved. All the others leave it out.", "The hull is built from a list of measured and predicted phases of these elements, in the same method. Most of those were relaxed by a learned potential and then loosely by DFT, which in a few left the potential's cell as it was.", "In our tests the cohesive energies of 22 transition metals missed by 0.4 eV per atom on average, and a compound carries its elements' errors in proportion.", "Without spin–orbit coupling, which lowers free atoms of Tl, Pb, Bi and Po, the cohesive energy is too high.", "Our list of phases has no other structure of this formula, so none was compared.", "Without spin–orbit coupling, the gap in r²SCAN of a compound of Pb, Bi or Po can be far wider than the real one, as it is in PbTe and Bi₂Te₃."], "caution": "Some of these results are doubtful; see the notes after them.", "values": {"formation_energy_eV_per_atom": -0.446, "energy_above_hull_meV_per_atom": 20, "cohesive_energy_eV_per_atom": 3.72, "band_gap_eV": 0.44, "gap_is_direct": false, "least_direct_gap_eV": 0.96, "density_g_per_cm3": 8.12, "volume_Å3_per_atom": 16.25, "magnetic_order": "none", "formation_energy_with_spin_orbit_eV_per_atom": -0.447, "band_gap_with_spin_orbit_eV": 0.44, "least_direct_gap_with_spin_orbit_eV": 0.91, "dimensions_of_bonding": 3, "is_polar": false, "nearest_neighbours_Å": {"Li–Sc": 2.76, "Ni–Pb": 2.76, "Sc–Ni": 2.76}, "neighbours": {"Li": "4 Sc at 2.76 Å, 4 Pb at 2.76 Å and 6 Ni at 3.19 Å", "Sc": "4 Ni at 2.76 Å, 4 Li at 2.76 Å and 6 Pb at 3.19 Å", "Ni": "4 Sc at 2.76 Å, 4 Pb at 2.76 Å and 6 Li at 3.19 Å", "Pb": "4 Ni at 2.76 Å, 4 Li at 2.76 Å and 6 Sc at 3.19 Å"}, "lowest_mixture_of_other_formulas": [{"formula": "ScNi2", "space_group": "Fd-3m", "share_of_atoms": 0.375, "formation_energy_eV_per_atom": -0.488, "structure_is_from": "the Materials Project"}, {"formula": "LiScPb", "space_group": "P6_3/mmc", "share_of_atoms": 0.375, "formation_energy_eV_per_atom": -0.543, "structure_is_from": "OQMD"}, {"formula": "LiPb", "space_group": "Pm-3m", "share_of_atoms": 0.25, "formation_energy_eV_per_atom": -0.319, "structure_is_from": "the Materials Project"}], "energy_above_that_mixture_meV_per_atom": 20}, "structure": {"cell": {"a": 6.382}, "sites": [["Li", "4a", 0, 0, 0], ["Sc", "4c", 0.25, 0.25, 0.25], ["Ni", "4b", 0.5, 0.5, 0.5], ["Pb", "4d", 0.75, 0.75, 0.75]], "relaxed_in": "r²SCAN", "before_relaxation": {"source": "a calculated one from the Open Quantum Materials Database", "space_group": "F-43m", "cell": {"a": 6.414}, "sites": [["Li", "4a", 0, 0, 0], ["Sc", "4c", 0.25, 0.25, 0.25], ["Ni", "4b", 0.5, 0.5, 0.5], ["Pb", "4d", 0.75, 0.75, 0.75]]}}, "notes_on_the_results": {"notes": ["With a gap as narrow as this crystal's, r²SCAN can put the wrong valley lowest, as it does in Ge.", "The formation energy is relative to bcc Li, hcp Sc (ferromagnetic in r²SCAN, unlike the real metal; the moments lower that metal by about 40 meV per Sc atom), ferromagnetic fcc Ni and fcc Pb.", "No moments survive from a start with parallel spins.", "The band gap is indirect, from a point near k = (0.21, 0.21, 0) to X. The least direct gap lies at a point near k = (0.25, 0.25, 0). Here k is in the reciprocal axes of the conventional cell."]}, "run_times": {"relaxation_and_ground_state": ["The learned potential PET-OMat, first guess at the structure, which DFT may not use (4 atoms): 7 s on 4 vCPUs (AMD EPYC).", "r²SCAN single point, 3 runs (4 atoms): from 3 s (5×5×5 k-mesh, spin-polarised) to 7 s (8×8×8 k-mesh) on 4 vCPUs, summing to 15 s.", "r²SCAN relaxation (4 atoms, 7×7×7 k-mesh, 4 steps): 8 s on 4 vCPUs (Intel Xeon).", "r²SCAN single point with band energies, 3 runs (4 atoms, 7×7×7 k-mesh): from 6 s (bands at 36 k-points) to 8 s (bands at 73 k-points) on 4 vCPUs (Intel Xeon), summing to 21 s.", "r²SCAN+SOC single point with band energies (4 atoms, 6×6×6 k-mesh, bands at 10 k-points): 9 s on 4 vCPUs (Intel Xeon).", "Together these used 4.0 vCPU-minutes."]}}